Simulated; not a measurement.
{"formula": "LaCuSnS3", "space_group": "P2_1/m", "property": "refractive index and optical absorption", "method": {"name": "r²SCAN by independent particles, moved to HSE06's gap, without excitons, local fields, phonons or spin–orbit coupling", "program": "dft", "known_error": "In our tests on 54 crystals with direct gaps over 1.2 eV, it missed the refractive index measured below the gap by 3% on average, while Abbe numbers were about a quarter too high, and absorption near the edge was often only half the measured."}, "notes": ["r²SCAN misplaces the f levels of La, so the transitions from or to them are unreliable.", "The onsets share the error of HSE06's gap. In our tests on 80 compounds of Cu or Ag, HSE06 missed the measured gap by 0.35 eV on average, and was usually too narrow.", "The remaining notes are on the crystal's structure and ground state.", "r²SCAN puts Cu's and Ag's filled d levels too high, so such a compound's gap is typically 0.6 to 1.1 eV too narrow, and can close."], "caution": "Some of these results are doubtful; see the notes after them.", "structure": {"cell": {"a": 8.588, "b": 3.905, "c": 8.591, "beta": 94}, "sites": [["La", "2e", 0.2141, 0.25, 0.1444], ["Cu", "2e", 0.5792, 0.25, 0.0881], ["Sn", "2e", 0.1758, 0.25, 0.6376], ["S", "2e", 0.533, 0.25, 0.8117], ["S", "2e", 0.8541, 0.25, 0.1165], ["S", "2e", 0.8744, 0.25, 0.6199]], "relaxed_in": "r²SCAN", "starting_structure": "a calculated one from the Alexandria database"}, "values": {"refractive_index_at_long_wavelengths": 2.79, "electronic_permittivity": 7.79, "refractive_index_at_589_nm": 3.11, "refractive_index_at_589_nm_by_polarisation": {"at 28° from c": 3.04, "along b": 3.14, "at 24° from a": 3.16}, "birefringence_at_long_wavelengths": 0.066, "birefringence_at_589_nm": 0.117, "abbe_number": null, "onset_of_direct_absorption_at_1_per_μm_eV": 2.05, "onset_above_band_gap_eV": 0.17, "onset_of_direct_absorption_at_10_per_μm_eV": 2.95, "direct_absorption_at_589_nm_per_μm": 1.2, "efficiency_of_an_ideal_solar_cell_0.5_μm_thick_by_direct_absorption_percent": 19.0}, "ground_state": {"method": "r²SCAN", "program": "dft", "energy_above_hull_meV_per_atom": 76, "magnetic_order": "none"}, "notes_on_the_results": {"notes": ["Every transition is moved up by 0.61 eV, which makes the least direct gap 1.89 eV, as in HSE06. That is also its band gap, to within 0.02 eV.", "The transition across r²SCAN's least direct gap, at Γ, is forbidden or nearly so: its Kane energy 2|p|²/m is under 0.01 eV. The first transition at that point whose mean Kane energy is 1 eV or more lies 1.92 eV higher.", "Some polarisation reaches 1 per μm at 1.93 eV, and at 2.47 eV all of them do, a spread of 0.53 eV. The first polarisation lies at 23° from a and the last at 33° from c, 84° apart.", "Up to 9 eV, the mean ε₂, smoothed by 0.1 eV, has peaks of 11 at 4.2 eV and 11 at 5.3 eV.", "Light of 589 nm lies above the direct gap, so the index there is the real part of a complex one, which we haven't tested and which can change fast with the wavelength. The mean index rises by 0.2656 from 656 to 486 nm, for an Abbe number of 8.0, which doesn't count, since the crystal absorbs at or near those wavelengths.", "Sunlight (AM1.5G) offers 17.4 mA/cm² above the band gap of 1.88 eV, of which a film 500 nm thick on a mirror, with no reflection at its front, absorbs 13.1. With only the radiative loss of a perfect absorber with that gap, a film's efficiency would be 19.0%."]}, "run_times": {"this_property": ["HSE06 single point with band energies (12 atoms, 72 k-points, bands at 3 k-points): 42 s on 16 vCPUs (AMD EPYC).", "r²SCAN single point with independent-particle optics (12 atoms, 72 k-points, 140 bands, k·p interpolation between the k-points): 84 s on 4 vCPUs (AMD EPYC).", "r²SCAN single point with independent-particle optics (12 atoms, 72 k-points, 1 k-point for the optics, 43 empty bands): 27 s on 4 vCPUs (AMD EPYC).", "Together these used 19 vCPU-minutes."]}}